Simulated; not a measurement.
{"formula": "Sr2IrTaO6", "space_group": "C2/m", "property": "band gap", "method": {"name": "HSE06, without phonons or spin–orbit coupling, but for the values that name the coupling", "program": "dft", "known_error": "We have no test on such crystals, and in our tests on nine compounds of Pd, Pt or Ir without moments, none an oxide, fluoride or chloride, HSE06 missed the measured gap by 0.3 eV on average, either way."}, "notes": ["If this gap lies between the filled and the empty d levels of Ir, excitations within that shell can absorb light far below it.", "The change that spin–orbit coupling makes to the gap is from HSE06 made self-consistent with it.", "Coordinates of k are in the reciprocal axes of the conventional cell."], "structure": {"cell": {"a": 9.76, "b": 5.602, "c": 5.682, "beta": 125.62}, "sites": [["Sr", "4i", 0.2514, 0, 0.7546], ["Ir", "2a", 0, 0, 0], ["Ta", "2d", 0, 0.5, 0.5], ["O", "4i", 0.2545, 0, 0.3111], ["O", "8j", 0.0298, 0.2529, 0.7742]], "relaxed_in": "r²SCAN", "starting_structure": "a calculated one, made by putting other elements into a structure from the Materials Project or the Crystallography Open Database and relaxing it with the learned potential PET-OMat"}, "values": {"band_gap_eV": 3.11, "gap_type": "indirect", "valence_top_at": "zone-boundary point k = (1, 0, 0)", "conduction_bottom_at": "Γ", "least_direct_gap_eV": 3.16, "least_direct_gap_at": "zone-boundary point k = (0.5, 0.5, −0.5)", "band_gap_with_spin_orbit_eV": 2.98, "least_direct_gap_with_spin_orbit_eV": 3.06}, "ground_state": {"method": "r²SCAN", "program": "dft", "energy_above_hull_meV_per_atom": 11, "band_gap_eV": 1.87, "band_gap_with_spin_orbit_eV": 1.75, "magnetic_order": "none"}, "run_times": {"this_property": ["HSE06 single point with band energies, 2 runs (10 atoms): 14 s (4×4×4 k-mesh, bands at 3 k-points) and 15 s (3×3×3 k-mesh, bands at 2 k-points) on 16 vCPUs (AMD EPYC).", "HSE06+SOC single point with band energies (10 atoms, 3×3×3 k-mesh, bands at 2 k-points): 54 s on 16 vCPUs (AMD EPYC).", "Together these used 22 vCPU-minutes."]}}